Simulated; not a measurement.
{"series": "added HX (1.7 per nm², or 1/4 for each (1×1) cell of the unreconstructed face), on bare Si(100), with buckled dimers (p(2×2))", "what_changes": "the halogen X", "about": "These values are gathered from the members' own records, and the series may have further members that aren't given here. A pair of members is compared in the methods that have both. The methods disagree on it if two put it in opposite orders, each by more than any stated margin, and it's otherwise too close to tell if one is within that margin. Signs are counted likewise. A percentage is null where the mean size is within the margin. Agreement between methods doesn't show that they're right.", "quantities": [{"quantity": "the mean energy of HX(g) → HX(surface, split or whole), in eV", "methods_and_checks": ["r²SCAN+rVV10, on the lowest structures that a search on learned potentials and DFT's relaxations found. A mean or a change counts from the starting surface. RPBE, rev-vdW-DF2 and HSE06 are single points on the r²SCAN+rVV10 structures and lattice, and of those only rev-vdW-DF2 has dispersion. The cell keeps the untreated lattice, so a modified layer can be strained. Energies have no zero-point, thermal or spin–orbit terms, and none is a barrier. Against measurements, r²SCAN+rVV10 overbound atoms on metals by a mean 12% of their bonds (28% for halogens), where RPBE erred by 5%, and its shifts of levels were off by 38%. Both missed our marks. No binding energy was checked on a semiconductor."], "members": [{"member": "F", "note": "The added atoms lie on the surface, and break none of its back bonds. Still whole: 0 of the 2 HF.", "r²SCAN+rVV10": -3.14, "RPBE": -2.56, "rev-vdW-DF2": -2.84, "HSE06": -2.97}, {"member": "Cl", "note": "The added atoms lie on the surface, and break none of its back bonds. Still whole: 0 of the 2 HCl.", "r²SCAN+rVV10": -2.96, "RPBE": -2.35, "rev-vdW-DF2": -2.69, "HSE06": -2.78}, {"member": "Br", "note": "The added atoms lie on the surface, and break none of its back bonds. Still whole: 0 of the 2 HBr.", "r²SCAN+rVV10": -3.03, "RPBE": -2.4, "rev-vdW-DF2": -2.76, "HSE06": -2.84}], "agreement": {"margin": 0.03, "all methods": {"on_each_member's_sign": {"agree": 3, "disagree": 0}, "on_each_pair's_order": {"agree": 3, "disagree": 0}}, "RPBE against r²SCAN+rVV10": {"on_each_member's_sign": {"agree": 3, "disagree": 0}, "on_each_pair's_order": {"agree": 3, "disagree": 0}, "mean_difference": 0.607, "mean_absolute_difference_as_percent_of_the_mean_size": 19.9, "mean_absolute_difference_in_changes_between_members_as_percent_of_their_mean_size": 27.8}, "rev-vdW-DF2 against r²SCAN+rVV10": {"on_each_member's_sign": {"agree": 3, "disagree": 0}, "on_each_pair's_order": {"agree": 3, "disagree": 0}, "mean_difference": 0.28, "mean_absolute_difference_as_percent_of_the_mean_size": 9.2, "mean_absolute_difference_in_changes_between_members_as_percent_of_their_mean_size": 16.7}, "HSE06 against r²SCAN+rVV10": {"on_each_member's_sign": {"agree": 3, "disagree": 0}, "on_each_pair's_order": {"agree": 3, "disagree": 0}, "mean_difference": 0.18, "mean_absolute_difference_as_percent_of_the_mean_size": 5.9, "mean_absolute_difference_in_changes_between_members_as_percent_of_their_mean_size": 11.1}}}, {"quantity": "the rise of the vacuum level over the slab's inside, in eV", "methods_and_checks": ["r²SCAN+rVV10, on the lowest structures that a search on learned potentials and DFT's relaxations found. A mean or a change counts from the starting surface. RPBE, rev-vdW-DF2 and HSE06 are single points on the r²SCAN+rVV10 structures and lattice, and of those only rev-vdW-DF2 has dispersion. The cell keeps the untreated lattice, so a modified layer can be strained. Energies have no zero-point, thermal or spin–orbit terms, and none is a barrier. Against measurements, r²SCAN+rVV10 overbound atoms on metals by a mean 12% of their bonds (28% for halogens), where RPBE erred by 5%, and its shifts of levels were off by 38%. Both missed our marks. No binding energy was checked on a semiconductor."], "members": [{"member": "F", "r²SCAN+rVV10": 0.19, "RPBE": 0.22, "rev-vdW-DF2": 0.23, "HSE06": 0.23}, {"member": "Cl", "r²SCAN+rVV10": 0.15, "RPBE": 0.19, "rev-vdW-DF2": 0.19, "HSE06": 0.19}, {"member": "Br", "r²SCAN+rVV10": 0.12, "RPBE": 0.14, "rev-vdW-DF2": 0.14, "HSE06": 0.15}], "agreement": {"margin": 0.03, "all methods": {"on_each_member's_sign": {"agree": 3, "disagree": 0}, "on_each_pair's_order": {"agree": 1, "disagree": 0, "too_close_to_tell": 2}}, "RPBE against r²SCAN+rVV10": {"on_each_member's_sign": {"agree": 3, "disagree": 0}, "on_each_pair's_order": {"agree": 1, "disagree": 0, "too_close_to_tell": 2}, "mean_difference": 0.03, "mean_absolute_difference_as_percent_of_the_mean_size": 19.6, "mean_absolute_difference_in_changes_between_members_as_percent_of_their_mean_size": 28.6}, "rev-vdW-DF2 against r²SCAN+rVV10": {"on_each_member's_sign": {"agree": 3, "disagree": 0}, "on_each_pair's_order": {"agree": 2, "disagree": 0, "too_close_to_tell": 1}, "mean_difference": 0.0333, "mean_absolute_difference_as_percent_of_the_mean_size": 21.7, "mean_absolute_difference_in_changes_between_members_as_percent_of_their_mean_size": 28.6}, "HSE06 against r²SCAN+rVV10": {"on_each_member's_sign": {"agree": 3, "disagree": 0}, "on_each_pair's_order": {"agree": 2, "disagree": 0, "too_close_to_tell": 1}, "mean_difference": 0.0367, "mean_absolute_difference_as_percent_of_the_mean_size": 23.9, "mean_absolute_difference_in_changes_between_members_as_percent_of_their_mean_size": 14.3}}}, {"quantity": "the energy to take off SiX(g), in eV", "methods_and_checks": ["r²SCAN+rVV10. Each value is one local removal from the lowest structure that a search found, with ligands from within 5 Å. What stays behind was only relaxed, so a value is an upper bound, and can jump by several eV between members with the atom that was within reach and how well its hole heals. All the methods share those structures, so their agreement doesn't make such a jump a trend in etching. None has been checked against a measurement. RPBE, rev-vdW-DF2 and HSE06 are single points on the r²SCAN+rVV10 structures and lattice, and of those only rev-vdW-DF2 has dispersion. The cell keeps the untreated lattice, so a modified layer can be strained. Energies have no zero-point, thermal or spin–orbit terms, and none is a barrier."], "members": [{"member": "F", "note": "Bonds cut: 3 Si–Si and 1 Si–F. It had none of its 1 ligand, and took 1 from other atoms.", "r²SCAN+rVV10": 5.88, "RPBE": 4.98, "rev-vdW-DF2": 5.37, "HSE06": 5.78}, {"member": "Cl", "note": "Bonds cut: 3 Si–Si and 1 Si–Cl. It had none of its 1 ligand, and took 1 from other atoms.", "r²SCAN+rVV10": 5.94, "RPBE": 4.95, "rev-vdW-DF2": 5.48, "HSE06": 5.79}, {"member": "Br", "note": "Bonds cut: 3 Si–Si and 1 Si–Br. It had none of its 1 ligand, and took 1 from other atoms.", "r²SCAN+rVV10": 5.99, "RPBE": 5.0, "rev-vdW-DF2": 5.53, "HSE06": 5.82}], "agreement": {"margin": 0.03, "all methods": {"on_each_member's_sign": {"agree": 3, "disagree": 0}, "on_each_pair's_order": {"agree": 0, "disagree": 0, "too_close_to_tell": 3}}, "RPBE against r²SCAN+rVV10": {"on_each_member's_sign": {"agree": 3, "disagree": 0}, "on_each_pair's_order": {"agree": 1, "disagree": 0, "too_close_to_tell": 2}, "mean_difference": -0.96, "mean_absolute_difference_as_percent_of_the_mean_size": 16.2, "mean_absolute_difference_in_changes_between_members_as_percent_of_their_mean_size": 81.8}, "rev-vdW-DF2 against r²SCAN+rVV10": {"on_each_member's_sign": {"agree": 3, "disagree": 0}, "on_each_pair's_order": {"agree": 3, "disagree": 0}, "mean_difference": -0.477, "mean_absolute_difference_as_percent_of_the_mean_size": 8.0, "mean_absolute_difference_in_changes_between_members_as_percent_of_their_mean_size": 45.5}, "HSE06 against r²SCAN+rVV10": {"on_each_member's_sign": {"agree": 3, "disagree": 0}, "on_each_pair's_order": {"agree": 1, "disagree": 0, "too_close_to_tell": 2}, "mean_difference": -0.14, "mean_absolute_difference_as_percent_of_the_mean_size": 2.4, "mean_absolute_difference_in_changes_between_members_as_percent_of_their_mean_size": 63.6}}}, {"quantity": "the energy to take off SiX₂(g), in eV", "methods_and_checks": ["r²SCAN+rVV10. Each value is one local removal from the lowest structure that a search found, with ligands from within 5 Å. What stays behind was only relaxed, so a value is an upper bound, and can jump by several eV between members with the atom that was within reach and how well its hole heals. All the methods share those structures, so their agreement doesn't make such a jump a trend in etching. None has been checked against a measurement. RPBE, rev-vdW-DF2 and HSE06 are single points on the r²SCAN+rVV10 structures and lattice, and of those only rev-vdW-DF2 has dispersion. The cell keeps the untreated lattice, so a modified layer can be strained. Energies have no zero-point, thermal or spin–orbit terms, and none is a barrier."], "members": [{"member": "F", "note": "Bonds cut: 3 Si–Si and 1 Si–F. It had 1 of its 2 ligands, and took 1 from other atoms. With the rest in its lowest known form it would be 4.84 eV in r²SCAN+rVV10.", "r²SCAN+rVV10": 5.36, "RPBE": 4.6, "rev-vdW-DF2": 4.97, "HSE06": 5.3}, {"member": "Cl", "note": "Bonds cut: 3 Si–Si and 1 Si–Cl. It had 1 of its 2 ligands, and took 1 from other atoms.", "r²SCAN+rVV10": 5.49, "RPBE": 4.25, "rev-vdW-DF2": 4.81, "HSE06": 5.26}, {"member": "Br", "note": "Bonds cut: 3 Si–Si and 2 Si–Br. It had none of its 2 ligands, and took 2 from other atoms. With the rest in its lowest known form it would be 5.53 eV in r²SCAN+rVV10.", "r²SCAN+rVV10": 5.72, "RPBE": 4.55, "rev-vdW-DF2": 5.24, "HSE06": 5.52}], "agreement": {"margin": 0.03, "all methods": {"on_each_member's_sign": {"agree": 3, "disagree": 0}, "on_each_pair's_order": {"agree": 1, "disagree": 2}}, "RPBE against r²SCAN+rVV10": {"on_each_member's_sign": {"agree": 3, "disagree": 0}, "on_each_pair's_order": {"agree": 1, "disagree": 2}, "mean_difference": -1.06, "mean_absolute_difference_as_percent_of_the_mean_size": 19.1, "mean_absolute_difference_in_changes_between_members_as_percent_of_their_mean_size": 133.3}, "rev-vdW-DF2 against r²SCAN+rVV10": {"on_each_member's_sign": {"agree": 3, "disagree": 0}, "on_each_pair's_order": {"agree": 2, "disagree": 1}, "mean_difference": -0.517, "mean_absolute_difference_as_percent_of_the_mean_size": 9.4, "mean_absolute_difference_in_changes_between_members_as_percent_of_their_mean_size": 80.6}, "HSE06 against r²SCAN+rVV10": {"on_each_member's_sign": {"agree": 3, "disagree": 0}, "on_each_pair's_order": {"agree": 2, "disagree": 1}, "mean_difference": -0.163, "mean_absolute_difference_as_percent_of_the_mean_size": 3.0, "mean_absolute_difference_in_changes_between_members_as_percent_of_their_mean_size": 47.2}}}]}